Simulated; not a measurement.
{"formula": "W2Ir9Pd", "space_group": "P4/mmm", "property": "relaxed structure and formation energy", "method": {"name": "r²SCAN", "program": "dft", "known_error": "On alloys and other crystals with few anions or none in our tests, it missed measured formation enthalpies by 0.05 eV per atom and volumes by 1.5% on average. Its competing phases and elements may have used any of our builds. Put on one zero, their energies agreed within 0.13 meV per atom in nine of ten, but about one magnetic run in fifty ended in another state."}, "notes": ["A learned potential took the relaxation's first steps, and DFT finished it. No distortion of lower symmetry was looked for, except any that an order of spins or orbitals brings, so the crystal may be unstable against one.", "The values with spin–orbit coupling rest on a further run, with no atom moved. All the others leave it out.", "The hull is built from a list of measured and predicted phases of these elements, in the same method. Most of those were relaxed by a learned potential and then loosely by DFT, which in a few left the potential's cell as it was.", "In our tests the cohesive energies of 22 transition metals missed by 0.4 eV per atom on average, and a compound carries its elements' errors in proportion.", "The states at the Fermi level are averaged over about 0.1 eV.", "A label such as Ir1 counts that element's sites, in the structure's order.", "The formation energy is relative to bcc W, fcc Ir and fcc Pd (ferromagnetic in r²SCAN, unlike the real metal; the moments lower that metal by about 10 meV per Pd atom).", "Our list of phases has no other structure of this formula, so none was compared."], "values": {"formation_energy_eV_per_atom": -0.221, "energy_above_hull_meV_per_atom": 26, "cohesive_energy_eV_per_atom": 7.23, "band_gap_eV": 0.0, "states_at_fermi_level_per_eV_per_atom": 0.56, "unenhanced_sommerfeld_coefficient_mJ_per_K2_per_mol_of_atoms": 1.33, "density_g_per_cm3": 21.09, "volume_Å3_per_atom": 14.46, "magnetic_order": "none", "formation_energy_with_spin_orbit_eV_per_atom": -0.217, "band_gap_with_spin_orbit_eV": 0.0, "states_at_fermi_level_with_spin_orbit_per_eV_per_atom": 0.56, "dimensions_of_bonding": 3, "is_polar": false, "nearest_neighbours_Å": {"W–Ir": 2.63, "Ir–Ir": 2.7, "Ir–Pd": 2.74}, "neighbours": {"W": "12 Ir (4 at 2.63, 4 at 2.74 and 4 at 2.79 Å) [cuboctahedron]", "Ir1": "4 Pd at 2.74 Å and 8 Ir at 2.78 Å [cuboctahedron]", "Ir2": "8 Ir (4 at 2.72 and 4 at 2.74 Å) and 4 W at 2.79 Å [cuboctahedron]", "Ir3": "8 Ir (4 at 2.70 and 4 at 2.72 Å) and 4 W at 2.74 Å [cuboctahedron]", "Ir4": "2 W at 2.63 Å, 8 Ir (2 at 2.70, 4 at 2.74 and 2 at 2.78 Å) and 2 Pd at 2.78 Å [cuboctahedron]", "Pd": "12 Ir (4 at 2.74 and 8 at 2.78 Å) [cuboctahedron]"}, "shortest_distances_of_other_pairs_Å": {"W–Pd": 3.78, "W–W": 3.87, "Pd–Pd": 3.87}, "lowest_mixture_of_other_formulas": [{"formula": "WIr3", "space_group": "P6_3/mmc", "share_of_atoms": 0.467, "formation_energy_eV_per_atom": -0.367, "structure_is_from": "the Materials Project"}, {"formula": "WIr8", "space_group": "I4/mmm", "share_of_atoms": 0.45, "formation_energy_eV_per_atom": -0.169, "structure_is_from": "Alexandria"}, {"formula": "Pd", "share_of_atoms": 0.083}], "energy_above_that_mixture_meV_per_atom": 26}, "structure": {"cell": {"a": 3.872, "c": 11.573}, "sites": [["W", "2g", 0, 0, 0.3268], ["Ir", "1c", 0.5, 0.5, 0], ["Ir", "2e", 0, 0.5, 0.5], ["Ir", "2h", 0.5, 0.5, 0.3352], ["Ir", "4i", 0, 0.5, 0.1724], ["Pd", "1a", 0, 0, 0]], "relaxed_in": "r²SCAN", "before_relaxation": {"source": "a calculated one from the Alexandria database", "space_group": "P4/mmm", "cell": {"a": 3.899, "c": 11.676}, "sites": [["W", "2g", 0, 0, 0.327], ["Ir", "1c", 0.5, 0.5, 0], ["Ir", "2e", 0, 0.5, 0.5], ["Ir", "2h", 0.5, 0.5, 0.3354], ["Ir", "4i", 0, 0.5, 0.1724], ["Pd", "1a", 0, 0, 0]]}}, "notes_on_the_results": {"notes": ["No lower state came from starting with parallel or opposed spins."]}, "run_times": {"relaxation_and_ground_state": ["The learned potential PET-MAD, first guess at the structure, which DFT may not use (12 atoms): 18 s on 4 vCPUs (AMD EPYC).", "r²SCAN single point, 11 runs (12 atoms): from 11 s (50 k-points, spin-polarised) to 27 s (243 k-points, spin-polarised, light settings) on 4 vCPUs (AMD EPYC), summing to 3.5 min.", "r²SCAN single point, 2 runs (24 atoms, spin-polarised, light settings): 15 s (98 k-points) and 25 s (100 k-points) on 16 vCPUs.", "r²SCAN relaxation, 2 runs (12 atoms): 13 s (486 k-points, 4 steps) and 15 s (256 k-points, 5 steps) on 16 vCPUs.", "r²SCAN single point with band energies (12 atoms, 256 k-points, bands at 126 k-points): 10 s on 16 vCPUs (AMD EPYC).", "r²SCAN single point with density of states (12 atoms, 128 k-points, 1,024-point k-mesh for the density of states): 21 s on 4 vCPUs (AMD EPYC).", "r²SCAN+SOC single point with density of states (12 atoms, 128 k-points, 1,024-point k-mesh for the density of states): 27 s on 16 vCPUs (AMD EPYC).", "Together these used 44 vCPU-minutes."]}}